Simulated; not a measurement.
{"material": "amorphous SiO₂/largely crystalline HfO₂ with an oxide layer of 75% Sc and 25% C", "family": "dipole layers between amorphous silica and largely crystalline hafnia", "design": {"dopant": "Sc", "codopant": "C", "share": 25}, "added_cations_1e14_per_cm2": {"C": 1.81, "Sc": 5.44}, "method": "Learned potentials made this structure. NEP89 quenched the two films, and PET-MAD relaxed them, and then, with every mass set to 25 u, melted the middle of the stack at 5000 K, held it at 3200 K for 4.5 ps, cooled it to 1400 K in 9 ps and then to 100 K, and relaxed it. r²SCAN at 500 eV (PAW, Γ point, dipole correction) then relaxed it for up to 12 steps, towards 0.12 eV/Å. Atoms tagged 0 stayed where the potentials put them, and those tagged 2 moved as one body. The undoped stacks' and crystalline oxides' values were calculated beforehand in the DFT code, with the same PAW files. A threshold shift is the vacuum step of a blank, which is the same stack with a layer of HfO₂, less this stack's. In trials with C alone, no chain of bonds joined the silica to the hafnia in 12 of 16 cells. The shift of such a cell is that of two separate faces with the oxide between them, and not of a bonded gate stack. About half of the carbon was free CO₂.", "check_against_measurements": "This method missed its check: for six elements, differences between mean shifts were 0.32 V off, where 0.25 was allowed and predicting no change gives 0.44. That supports a large change's direction, and not its size. The other quantities are unchecked. No measured shift was compared for C. Measured with Sc alone, in other stacks: −0.05 V for a whole film of its oxide, with fixed charge taken out (Adachi et al., ECS Transactions 11(4), 157, 2007).", "limits": "There is no silicon channel, gate metal or fixed charge, and the layer was put at the interface by hand. The potentials have no explicit long-range electrostatics. PET-MAD's energies favour large dipoles more than r²SCAN's do, so it probably exaggerates differences between layers. The slab's free faces can set its gap. The melt's height is fixed by an assumed volume for each oxide, which the added thickness mostly repeats.", "note": "This is one small glass. Its step scatters from glass to glass by 0.6 to 1.2 V, depending on the layer, so only the mean of many is a prediction. A state's shares are as the DFT code divides it among the atoms, and another division would give other shares.", "zero_of_the_shifts": "The blank only adds HfO₂ to HfO₂, which should shift nothing, yet its vacuum step lies 0.26 ± 0.05 V from that of the stack with no layer, for an unknown cause. So the zero of these shifts is unsure by about that much, and those from the blank were mostly more negative than the measured ones. This layer's mean shift is negative from the blank and positive from the stack with no layer, so the calculation doesn't show which way it moves a threshold.", "threshold_shift_of_all_cells_V": {"mean": -0.112, "standard_error": 0.085, "cells": 128, "mean_from_the_stack_with_no_layer": 0.152}, "r2SCAN": {"vacuum_step_hafnia_less_silica_eV": -0.864, "slab_gap_eV": 4.151, "highest_filled_state_shares": {"Si": 0.0, "O": 0.96, "Hf": 0.04, "Sc": 0.0, "C": 0.0}, "lowest_empty_state_shares": {"Si": 0.0, "O": 0.29, "Hf": 0.22, "Sc": 0.48, "C": 0.0}, "threshold_shift_V": -0.931, "largest_force_left_eV_per_angstrom": 0.109, "dopants": {"C": {"effective_coordination_number": 2.47, "oxygen_bond_angstrom": 1.221, "share_of_its_oxygens_on_Si": 0.0, "share_of_its_oxygens_on_Hf": 0.2}, "Sc": {"effective_coordination_number": 4.95, "oxygen_bond_angstrom": 2.069, "share_of_its_oxygens_on_Si": 0.13, "share_of_its_oxygens_on_Hf": 0.7}}, "Si_O_Si_bridges": 47, "oxygens_on_one_Si": 2, "O_O_bonds": 0}, "structure_from_the_learned_potentials": {"cell_angstrom": [10.5, 10.5, 29.0], "elements": "Si O O Si O O Si O O O O O O O O O O O Si Si O Si O O O O Si Si O O Si O O Si Si O Si O Si Si O O O O Si Si O O O O O O O Si Si O O O Si Si Si O O Si O O O Si O O O Si O O O O Hf O O O O Hf O O O O Hf O O O O O O Hf O Hf O O Hf O O O O Hf Hf Hf Hf Hf O Hf Hf Hf Hf O Hf Hf Hf O Hf O O O O Hf O Hf O O O O O O O O O O Hf O O Hf O Hf O O Sc Sc O Sc O O Sc O O O O O Sc O O Sc O O C O C", "tags": "001001101000110110010000100110111011001001111000011011011100100101110101111211211112112222121222212212221121211121221122111221112212122211222112111111111111111111111", "positions_angstrom": [[9.808, 4.388, 5.968], [6.827, 3.411, 7.762], [9.832, 6.641, 11.922], [0.954, 9.727, 6.416], [6.502, 7.398, 5.42], [4.618, 6.741, 10.066], [2.971, 4.468, 9.044], [2.878, 5.903, 8.324], [8.517, 7.536, 9.766], [0.759, 0.532, 5.43], [5.803, 4.938, 5.972], [9.678, 7.114, 7.424], [9.819, 2.473, 16.106], [4.44, 1.089, 11.546], [9.866, 4.404, 7.583], [2.979, 8.373, 9.048], [9.773, 1.286, 11.885], [4.779, 7.23, 7.257], [6.358, 0.833, 6.404], [8.731, 0.254, 11.147], [8.28, 4.0, 5.574], [10.03, 7.358, 5.861], [0.396, 3.266, 5.476], [7.738, 0.859, 7.303], [8.481, 4.344, 11.367], [0.888, 8.255, 5.735], [6.811, 3.658, 6.166], [9.616, 7.922, 10.906], [2.505, 7.318, 11.479], [4.859, 0.7, 7.12], [0.115, 4.007, 8.931], [0.514, 8.347, 10.183], [6.222, 4.545, 10.098], [3.263, 0.778, 7.554], [5.825, 3.42, 9.016], [3.038, 4.74, 10.655], [3.914, 7.117, 8.6], [10.159, 9.804, 7.438], [5.97, 1.614, 11.28], [6.037, 6.415, 6.615], [4.265, 3.652, 8.581], [0.32, 3.895, 12.119], [6.007, 1.967, 9.697], [1.66, 3.686, 8.627], [3.662, 6.106, 11.265], [0.844, 1.93, 6.281], [7.196, 6.24, 7.774], [6.655, 10.052, 5.423], [10.175, 5.834, 5.294], [1.842, 1.893, 11.273], [10.479, 5.301, 9.903], [2.39, 1.992, 6.844], [2.467, 9.883, 11.15], [3.01, 0.874, 10.779], [7.415, 8.677, 5.817], [9.048, 9.236, 11.667], [10.18, 2.759, 9.867], [3.191, 0.944, 9.167], [9.21, 0.554, 7.95], [8.287, 7.394, 8.192], [0.304, 2.43, 11.342], [6.299, 2.237, 5.559], [8.869, 8.301, 5.173], [2.095, 8.512, 10.401], [10.222, 1.77, 7.48], [6.31, 2.959, 12.133], [7.173, 0.547, 11.54], [6.887, 4.403, 11.585], [7.6, 8.695, 7.459], [8.973, 0.325, 9.535], [2.43, 9.941, 7.084], [9.905, 5.078, 11.415], [8.025, 0.621, 18.0], [4.524, 10.42, 18.419], [7.663, 5.631, 17.788], [6.252, 9.099, 23.816], [6.423, 4.061, 18.117], [1.062, 0.575, 18.013], [2.754, 9.102, 23.818], [8.356, 3.343, 18.863], [10.338, 9.999, 15.82], [4.525, 1.73, 16.234], [9.787, 5.486, 16.448], [4.499, 6.696, 21.814], [3.186, 10.485, 16.263], [3.036, 7.735, 18.687], [4.497, 2.699, 23.39], [9.751, 6.66, 23.775], [1.001, 9.421, 22.005], [2.751, 3.847, 23.827], [5.445, 8.15, 17.106], [6.248, 1.406, 23.761], [8.184, 8.599, 17.679], [2.751, 0.036, 22.284], [0.993, 1.451, 21.805], [6.253, 0.037, 22.288], [4.497, 1.446, 21.804], [10.282, 7.797, 15.687], [9.752, 0.04, 22.291], [9.752, 9.104, 23.822], [9.956, 5.765, 20.037], [4.502, 9.419, 21.999], [8.001, 1.45, 21.808], [4.503, 7.953, 23.394], [1.096, 1.613, 19.718], [7.872, 1.593, 19.734], [0.998, 2.698, 23.395], [2.658, 4.197, 18.633], [6.246, 3.847, 23.817], [1.246, 6.959, 19.72], [8.369, 7.022, 16.447], [9.717, 4.741, 18.364], [8.004, 7.953, 23.395], [4.944, 5.864, 15.421], [6.249, 5.287, 22.294], [2.75, 5.288, 22.3], [4.144, 6.62, 17.194], [6.125, 2.91, 16.646], [1.002, 7.955, 23.4], [9.749, 1.408, 23.765], [4.432, 8.364, 13.778], [2.634, 0.155, 20.058], [6.036, 2.752, 19.662], [9.751, 5.29, 22.301], [8.004, 6.699, 21.812], [2.569, 9.666, 18.12], [9.738, 0.64, 20.043], [0.986, 8.931, 14.203], [8.002, 4.173, 22.008], [8.005, 9.422, 22.002], [2.585, 5.454, 20.199], [2.751, 6.66, 23.771], [7.343, 7.372, 14.906], [2.747, 1.405, 23.756], [1.0, 4.174, 22.013], [6.254, 6.657, 23.765], [6.46, 9.814, 17.892], [0.702, 3.312, 18.677], [4.496, 4.17, 22.002], [7.999, 2.701, 23.394], [9.748, 3.85, 23.827], [4.406, 1.503, 19.699], [6.366, 0.19, 20.044], [0.997, 6.701, 21.817], [4.495, 9.186, 15.549], [9.798, 9.99, 17.936], [1.017, 2.315, 14.538], [5.811, 6.778, 13.838], [4.039, 5.871, 12.804], [2.793, 2.743, 20.133], [2.557, 7.588, 13.721], [1.14, 5.764, 18.136], [6.629, 5.628, 12.531], [2.813, 4.924, 16.598], [3.914, 2.752, 14.741], [2.821, 7.724, 15.987], [3.506, 4.643, 14.63], [4.704, 5.107, 18.443], [0.63, 8.637, 18.715], [1.169, 6.207, 16.093], [1.828, 5.834, 14.272], [5.881, 0.1, 16.11], [0.21, 8.967, 15.207], [3.734, 2.476, 17.921], [0.165, 2.372, 15.318]]}, "structure_after_r2SCAN": {"cell_angstrom": [10.5, 10.5, 29.0], "elements": "Si O O Si O O Si O O O O O O O O O O O Si Si O Si O O O O Si Si O O Si O O Si Si O Si O Si Si O O O O Si Si O O O O O O O Si Si O O O Si Si Si O O Si O O O Si O O O Si O O O O Hf O O O O Hf O O O O Hf O O O O O O Hf O Hf O O Hf O O O O Hf Hf Hf Hf Hf O Hf Hf Hf Hf O Hf Hf Hf O Hf O O O O Hf O Hf O O O O O O O O O O Hf O O Hf O Hf O O Sc Sc O Sc O O Sc O O O O O Sc O O Sc O O C O C", "tags": "001001101000110110010000100110111011001001111000011011011100100101110101111211211112112222121222212212221121211121221122111221112212122211222112111111111111111111111", "positions_angstrom": [[9.808, 4.388, 5.968], [6.827, 3.411, 7.762], [9.833, 6.661, 11.909], [0.954, 9.727, 6.416], [6.502, 7.398, 5.42], [4.627, 6.764, 10.054], [2.975, 4.472, 9.054], [2.878, 5.903, 8.324], [8.503, 7.541, 9.766], [0.759, 0.532, 5.43], [5.803, 4.938, 5.972], [9.678, 7.114, 7.424], [9.677, 2.586, 16.084], [4.43, 1.109, 11.538], [9.866, 4.404, 7.583], [2.971, 8.378, 9.017], [9.756, 1.306, 11.881], [4.779, 7.23, 7.257], [6.358, 0.833, 6.404], [8.726, 0.265, 11.144], [8.28, 4.0, 5.574], [10.03, 7.358, 5.861], [0.396, 3.266, 5.476], [7.738, 0.859, 7.303], [8.48, 4.366, 11.347], [0.888, 8.255, 5.735], [6.811, 3.658, 6.166], [9.613, 7.936, 10.894], [2.481, 7.329, 11.419], [4.859, 0.7, 7.12], [0.119, 4.018, 8.932], [0.494, 8.371, 10.142], [6.213, 4.552, 10.108], [3.263, 0.778, 7.554], [5.827, 3.429, 9.02], [3.057, 4.76, 10.662], [3.914, 7.117, 8.6], [10.159, 9.804, 7.438], [5.968, 1.622, 11.274], [6.037, 6.415, 6.615], [4.265, 3.652, 8.581], [0.314, 3.908, 12.112], [6.003, 1.973, 9.692], [1.665, 3.688, 8.638], [3.657, 6.147, 11.249], [0.844, 1.93, 6.281], [7.196, 6.24, 7.774], [6.655, 10.052, 5.423], [10.175, 5.834, 5.294], [1.83, 1.898, 11.26], [10.487, 5.315, 9.899], [2.39, 1.992, 6.844], [2.46, 9.883, 11.132], [3.0, 0.879, 10.774], [7.415, 8.677, 5.817], [9.056, 9.25, 11.657], [10.174, 2.771, 9.863], [3.19, 0.944, 9.165], [9.21, 0.554, 7.95], [8.287, 7.394, 8.192], [0.295, 2.445, 11.341], [6.299, 2.237, 5.559], [8.869, 8.301, 5.173], [2.076, 8.524, 10.358], [10.222, 1.77, 7.48], [6.324, 2.959, 12.127], [7.162, 0.541, 11.525], [6.888, 4.416, 11.597], [7.6, 8.695, 7.459], [8.971, 0.33, 9.533], [2.43, 9.941, 7.084], [9.904, 5.096, 11.41], [8.021, 0.963, 17.931], [4.574, 10.858, 18.29], [7.677, 6.023, 17.691], [6.268, 9.575, 23.73], [6.43, 4.443, 18.001], [1.078, 0.977, 17.908], [2.77, 9.578, 23.732], [8.358, 3.724, 18.752], [10.41, 10.279, 15.708], [4.539, 2.035, 16.193], [9.786, 5.755, 16.334], [4.515, 7.172, 21.728], [3.21, 10.751, 16.171], [3.027, 8.138, 18.495], [4.513, 3.174, 23.304], [9.767, 7.136, 23.689], [1.017, 9.897, 21.919], [2.767, 4.323, 23.742], [5.443, 8.501, 16.96], [6.264, 1.881, 23.675], [8.211, 8.968, 17.472], [2.767, 0.512, 22.199], [1.009, 1.926, 21.719], [6.269, 0.512, 22.202], [4.513, 1.922, 21.718], [10.323, 8.078, 15.562], [9.768, 0.516, 22.205], [9.768, 9.58, 23.737], [9.964, 6.178, 19.96], [4.518, 9.895, 21.913], [8.017, 1.925, 21.723], [4.519, 8.428, 23.309], [1.106, 2.016, 19.62], [7.872, 1.984, 19.642], [1.014, 3.174, 23.309], [2.661, 4.6, 18.572], [6.262, 4.323, 23.732], [1.236, 7.364, 19.614], [8.407, 7.348, 16.303], [9.715, 5.133, 18.293], [8.02, 8.428, 23.31], [4.982, 6.113, 15.361], [6.265, 5.763, 22.208], [2.766, 5.764, 22.214], [4.149, 6.971, 17.07], [6.123, 3.245, 16.563], [1.018, 8.43, 23.314], [9.765, 1.884, 23.68], [4.487, 8.554, 13.64], [2.672, 0.586, 19.963], [6.05, 3.179, 19.56], [9.767, 5.766, 22.215], [8.02, 7.174, 21.727], [2.598, 10.087, 18.041], [9.755, 1.074, 19.962], [1.026, 9.206, 14.072], [8.018, 4.648, 21.922], [8.021, 9.897, 21.917], [2.602, 5.905, 20.1], [2.767, 7.135, 23.685], [7.373, 7.659, 14.762], [2.763, 1.881, 23.67], [1.016, 4.65, 21.927], [6.27, 7.133, 23.68], [6.475, 10.164, 17.739], [0.699, 3.712, 18.598], [4.512, 4.646, 21.917], [8.015, 3.177, 23.309], [9.764, 4.325, 23.741], [4.435, 1.924, 19.616], [6.346, 0.639, 19.996], [1.013, 7.177, 21.731], [4.529, 9.493, 15.373], [9.816, 10.367, 17.806], [0.915, 2.464, 14.549], [5.849, 6.946, 13.75], [4.088, 5.993, 12.772], [2.804, 3.169, 20.051], [2.592, 7.814, 13.65], [1.115, 6.169, 18.034], [6.645, 5.634, 12.555], [2.804, 5.251, 16.526], [3.868, 2.988, 14.693], [2.861, 7.972, 15.762], [3.515, 4.89, 14.588], [4.71, 5.485, 18.344], [0.632, 9.06, 18.64], [1.157, 6.448, 15.965], [1.837, 6.05, 14.155], [5.907, 0.416, 15.972], [0.263, 9.244, 15.084], [3.719, 2.845, 17.838], [0.046, 2.505, 15.315]]}, "run_times": ["melt and quench of 2 cells with the learned potential PET-MAD, 64 runs (165 atoms): 2,082 to 5,912 s each on 4 vCPUs (AMD EPYC, Intel Xeon).", "r²SCAN relaxation, 128 runs (165 atoms): 123 to 1,053 s each on 16 vCPUs (AMD EPYC, Intel Xeon).", "HSE06 single point, 4 runs (165 atoms): 531 to 640 s each on 16 vCPUs (AMD EPYC, Intel Xeon)."]}